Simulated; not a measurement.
{"formula": "BeCN2", "space_group": "I-42d", "property": "point defect", "of": {"defect": "O on N's site"}, "method": {"name": "HSE06 supercell at one k-point, with the atoms held where r²SCAN left them after a search in PBEsol, and corrected for its size", "program": "VASP 6.6.1, with our DFT code for the band gap and the permittivities, and pydefect 0.10.1 for the correction", "known_error": "Twenty donors' levels were 0.13 eV from measured ones on average, but the eight deeper than 0.1 eV were 0.3 off and the worst 1.2."}, "notes": ["Charges from +1 to −3 were calculated, in a supercell of 128 atoms whose images lie 10.9 Å apart. There, at one mean-value k-point, away from Γ, VASP relaxed 14 defect structures with PBEsol, and then, with r²SCAN, the best at each charge that the defect held. A relaxation stops, often at its first step in the second functional, once it is predicted to gain under 4 meV more in the first or 8 meV in the second, and that gain is counted. One that runs out of steps may have up to 50 meV left. The size correction (after Kumagai and Oba) uses a static permittivity of 5.3 to 9.0 by axis.", "Only the nearest neighbours are listed, so longer bonds may be left out.", "The remaining notes are on the crystal's structure and ground state.", "The gap in r²SCAN is typically 20 to 30% too narrow, by our tests."], "caution": "Some of these results are doubtful; see the notes after them.", "structure": {"cell": {"a": 7.723, "c": 5.052}, "sites": [["Be", "8d", 0.0525, 0.25, 0.125], ["C", "8d", 0.5625, 0.25, 0.125], ["N", "16e", 0.0708, 0.6977, 0.3977]], "relaxed_in": "r²SCAN", "starting_structure": "a guess, made by putting other elements into another crystal's structure, and relaxing or resizing it with learned potentials"}, "values": {"host_band_gap_eV": 5.8, "stable_charges": null, "transition_levels": [{"charges": "+1/-1", "above_valence_band_eV": 3.01, "below_conduction_band_eV": 2.8}, {"charges": "-1/-3", "above_valence_band_eV": null, "below_conduction_band_eV": null}]}, "ground_state": {"method": "r²SCAN", "program": "our DFT code", "energy_above_hull_meV_per_atom": 61, "magnetic_order": "none"}, "notes_on_the_results": {"notes": ["VASP then ran HSE06 on five of the defect's structures and on the perfect cell, with the atoms held. Those are the states that were stable in r²SCAN or might become so, and the hybrid hasn't tested any other charge. The valence-band top is the perfect cell's highest level, moved by r²SCAN's step from its k-point to the true top, and the gap of 5.8 eV is HSE06's by our DFT code.", "The study in r²SCAN has these doubts. At a charge of −3, but for the move of the conduction-band bottom to HSE06's, electrons are bound hardly more deeply than in the perfect crystal, if at all, and may lie on the host. So that charge isn't counted. Whether a charge more negative than −1 is stable isn't known, since that turns on an energy that this method can't give. The hybrid ran only on its structures, so a level beside a charge of −3 isn't settled here either.", "As the Fermi level rises through the gap, the defect's charge seems to go from +1 to −1, then −3. (+1/−1) lies 3.01 eV above the valence-band top and 2.80 eV below the conduction-band bottom. It takes more than one electron at once (negative U), and there the charge 0 lies 0.35 eV higher. (−1/−3) isn't settled, and came out 5.10 eV above the valence-band top and 0.70 eV below the conduction-band bottom. It takes more than one electron at once (negative U), and there the charge −2 lies 0.17 eV higher.", "Counting from the valence-band top, the study from r²SCAN's energies, in the same gap, has (+1/−1) at 3.01 eV; (−1/−3) at 5.09 eV. Not all of that study's levels are settled.", "At a charge of +1, it has 1 C at 1.20 Å, where N had 1 C at 1.22 Å, and lies 0.4 Å off the site, and one Be atom has moved 0.9 Å away from the defect's site. At a charge of −1, it has 1 C at 1.38 Å and 2 Be at 1.64 to 1.72 Å, where N had 1 C at 1.22 Å and 2 Be at 1.72 to 1.78 Å, and 2 C atoms have moved 0.7 to 0.8 Å off their sites. At a charge of −3, it has 1 C at 1.54 Å and 2 Be at 1.58 Å, where N had 1 C at 1.22 Å and 2 Be at 1.72 to 1.78 Å, and 2 C atoms have moved 0.8 to 1.0 Å off their sites.", "At a charge of −3, HSE06 leaves a force of 0.7 eV/Å, net of any in the perfect cell, on an atom, so that state might gain up to some tenths of an eV by relaxing.", "HSE06 often makes so wide a gap too narrow, by a few tenths of an eV or, in the widest, by over 2 eV, so levels may lie further from one edge or both than is given, and one just inside the true gap may be missed.", "The remaining notes are on the crystal's structure and ground state.", "The crystal lies 61 meV per atom above another structure of this formula, one from our own calculations in space group Cmc2_1."]}, "run_times": {"this_property": ["Our DFT code, r²SCAN single point (16 atoms, 81 k-points): 6 s on 4 vCPUs (AMD EPYC).", "Our DFT code, HSE06 single point with band energies (16 atoms, 45 k-points, bands at 3 k-points): 34 s on 16 vCPUs (AMD EPYC).", "Our DFT code, r²SCAN single point with band energies (16 atoms, 6×6×6 k-mesh, bands at 4 k-points): 9 s on 4 vCPUs (AMD EPYC).", "Our DFT code, r²SCAN DFPT Γ-point phonons, permittivity and Born charges with their ground state (16 atoms, 81 k-points, further k-points of its own for the field's response): 21 s on 16 vCPUs (AMD EPYC).", "pydefect, finite-size charge corrections, 21 runs: 2 to 4 s each on 4 vCPUs (AMD EPYC), summing to 53 s.", "Its runs, timed or not, include those on the perfect crystal, and the semilocal search for the defect's structures."]}}